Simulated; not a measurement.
{"formula": "Au2AsP2", "space_group": "C2/m", "property": "Seebeck coefficient against doping and temperature", "of": {"carriers": "electrons"}, "method": {"name": "Boltzmann equation at a constant relaxation time, on HSE06's bands with spin–orbit coupling, as our own script fitted them to its levels and r²SCAN's", "program": "The DFT code and BoltzTraP2 26.3.1", "known_error": "In our tests on five undoped semimetals at 300 K, it had the wrong sign in two, and missed the measured coefficients by 8 to 79 μV/K, while it gave another, Fe₂VAl, a false gap of about 1 eV. In later tests with the DFT code on ScAs and WSi₂, whose bands overlap by over 1 eV, it had the right signs, and missed their small coefficients by up to 7 μV/K. Our only test on a doped crystal whose bands overlap by over 0.1 eV in r²SCAN was Cu₃SbSe₄, which is really a semiconductor, and there it missed measured coefficients by up to 370 μV/K."}, "notes": ["BoltzTraP2 interpolated the bands from 518 k-points that symmetry leaves distinct, and misses further points near the edges by about 1 meV.", "Each mass is that of one parabolic band with as many electrons and the same conductivity or Seebeck coefficient. Those are of the electrons alone, and count the undoped crystal's own among them.", "The values without an axis are for grains of all orientations side by side. In so low a symmetry the axes are the conductivity's principal ones, which are found anew at each doping and temperature.", "While one sign of carrier conducts, the coefficient depends on how the relaxation time changes with energy, and not on its length. The second set of values has scattering in proportion to the density of states, which in doped crystals missed measurements by more, nearly always falling short, and sometimes had the wrong sign. Among undoped semimetals it had the measured sign in CoSi, NbP, NbAs, TaAs and ScAs, but on r²SCAN's bands not in Fe₂VAl.", "Doping only moves the Fermi level in the static crystal's bands, which is crude at 10²¹ per cm³. Phonon drag and polarons are left out, and whether the crystal can be so doped or so heated isn't calculated."], "caution": "Some of these results are doubtful; see the notes after them.", "structure": {"cell": {"a": 5.94, "b": 14.712, "c": 4.866, "beta": 109.23}, "sites": [["Au", "4e", 0.25, 0.25, 0], ["Au", "4h", 0, 0.1194, 0.5], ["As", "4i", 0.2952, 0, 0.0209], ["P", "8j", 0.175, 0.3729, 0.6723]], "relaxed_in": "r²SCAN", "starting_structure": "a calculated one, made by putting other elements into a structure from the Materials Project or the Crystallography Open Database and relaxing it with the learned potential PET-OMat"}, "values": {"net_doping_per_cm3": [1e+18, 1e+19, 1e+20, 1e+21], "seebeck_coefficient_microvolt_per_K": {"300 K": [-57, -91, -29, null], "600 K": [-34, -69, -61, null], "900 K": [-23, -45, -92, null]}, "seebeck_coefficient_with_scattering_by_density_of_states_microvolt_per_K": {"300 K": [-83, -71, -8, null], "600 K": [-79, -79, -19, null], "900 K": [-76, -75, -31, null]}, "seebeck_coefficient_by_axis_microvolt_per_K": {"best conducting": {"300 K": [-86, -98, -26, null], "600 K": [-61, -93, -56, null], "900 K": [-44, -67, -85, null]}, "second": {"300 K": [55, -28, -44, null], "600 K": [62, 49, -89, null], "900 K": [71, 67, -133, null]}, "third": {"300 K": [23, -99, -32, null], "600 K": [-5, -64, -66, null], "900 K": [-45, -73, -87, null]}}, "conductivity_over_relaxation_time_1e18_per_ohm_m_s": {"300 K": [1.9, 3.0, 16, null], "600 K": [4.1, 4.6, 16, null], "900 K": [6.9, 7.2, 16, null]}, "conductivity_over_relaxation_time_by_axis_1e18_per_ohm_m_s": {"best conducting": {"300 K": [4.4, 7.7, 38, null], "600 K": [9.1, 11, 37, null], "900 K": [15, 16, 36, null]}, "second": {"300 K": [0.89, 0.89, 5.7, null], "600 K": [2.2, 2.0, 5.7, null], "900 K": [3.9, 3.8, 5.9, null]}, "third": {"300 K": [0.37, 0.51, 5.3, null], "600 K": [1.1, 1.1, 5.2, null], "900 K": [2.0, 2.1, 5.4, null]}}, "undoped_seebeck_coefficient_microvolt_per_K": {"300 K": -46, "600 K": -30, "900 K": -20}, "undoped_seebeck_coefficient_with_scattering_by_density_of_states_microvolt_per_K": {"300 K": -81, "600 K": -79, "900 K": -76}, "undoped_seebeck_coefficient_by_axis_microvolt_per_K": {"best conducting": {"300 K": -74, "600 K": -55, "900 K": -41}, "second": {"300 K": 51, "600 K": 61, "900 K": 71}, "third": {"300 K": 42, "600 K": 2, "900 K": -41}}, "undoped_conductivity_over_relaxation_time_1e18_per_ohm_m_s": {"300 K": 1.8, "600 K": 4.1, "900 K": 6.9}, "undoped_conductivity_over_relaxation_time_by_axis_1e18_per_ohm_m_s": {"best conducting": {"300 K": 4.2, "600 K": 8.9, "900 K": 15}, "second": {"300 K": 0.91, "600 K": 2.2, "900 K": 3.9}, "third": {"300 K": 0.38, "600 K": 1.1, "900 K": 2.0}}, "undoped_carriers_of_each_sign_per_cm3": {"300 K": 4.5e+18, "600 K": 1.2e+19, "900 K": 2.4e+19}, "fermi_level_above_the_conduction_band_bottom_eV": {"300 K": [0.02, 0.06, 0.29, null], "600 K": [0.03, 0.06, 0.28, null], "900 K": [0.06, 0.08, 0.26, null]}, "conductivity_mass_in_electron_masses": {"300 K": [0.1, 0.11, 0.17, null], "600 K": [0.12, 0.13, 0.18, null], "900 K": [0.15, 0.15, 0.19, null]}, "seebeck_mass_in_electron_masses": {"300 K": [0.21, 0.21, 0.21, null], "600 K": [0.21, 0.21, 0.23, null], "900 K": [0.22, 0.22, 0.26, null]}, "highest_power_factor_over_relaxation_time_1e10_W_per_m_K2_s": {"300 K": 2.8, "600 K": 12, "900 K": 28}, "doping_at_that_power_factor_per_cm3": {"300 K": 2e+19, "600 K": 3e+20, "900 K": 4e+20}, "seebeck_coefficient_at_that_power_factor_microvolt_per_K": {"300 K": -82, "600 K": -58, "900 K": -84}, "overlap_of_these_bands_eV": 0.01}, "ground_state": {"method": "r²SCAN", "program": "dft", "energy_above_hull_meV_per_atom": 0, "magnetic_order": "none"}, "notes_on_the_results": {"notes": ["The bands are r²SCAN's, corrected by a fit to HSE06's own levels at 41 k-points. Near the edges the fit misses a point that is left out of it by about 6 meV, on average.", "The bands have an overlap of 0.01 eV, against an overlap of 0.18 eV in r²SCAN with spin–orbit coupling. A narrow gap or an overlap can change much with the method, and these results with it. HSE06 was made self-consistent on a thin k-mesh, which can widen a narrow gap by about 0.05 eV.", "Within 0.3 eV of their bottom, the conduction bands have minima at the zone-boundary point k = (0, 0, 0.5) (one valley). Here k is in the reciprocal axes of the conventional cell. Valleys with a barrier of under 15 meV between them count as one.", "If the real crystal has a gap, even HSE06 may leave it too narrow or closed, since the structure was relaxed without one, which can move the bonds that set it.", "The undoped crystal's own electrons and holes change the coefficient by 10 μV/K or more up to 10¹⁹ per cm³ at 300 K, up to 10¹⁹ at 600 K and up to 10¹⁹ at 900 K, and the second set's often at heavier doping and lower temperature too. Those values hang on the overlap, and on giving electrons and holes the same relaxation time.", "The undoped values hang on the overlap, and the coefficient above all on the assumption that electrons and holes have the same relaxation time.", "A null Seebeck coefficient at one doping is where the Fermi level would lie over 0.5 eV beyond the overlap, which wasn't calculated.", "The highest power factor is sought among the dopings of 10¹⁷ to 10²¹ per cm³ that give the coefficient the carriers' own sign, and leave the Fermi level within 0.5 eV of the overlap. At 600 and 900 K it is still rising at one of those limits. At 300, 600 and 900 K its coefficient is under 100 μV/K in size, so the carriers' own conduction of heat would leave a poor thermoelectric.", "The remaining notes are on the crystal's structure and ground state.", "The ground state's bands, in r²SCAN, touch or overlap only slightly, and that functional can close a real gap."]}, "run_times": {"this_property": ["r²SCAN+SOC single point with band energies, 11 runs (10 atoms, 108 k-points): from 10 s (bands at 11 k-points) to 81 s (bands at 98 k-points) on 16 vCPUs, summing to 4.8 min.", "Gaussian-process model of a hybrid's correction to the bands, 3 runs: 2 s each on 4 vCPUs (AMD EPYC), summing to 6 s.", "HSE06+SOC single point with band energies, 2 runs (10 atoms, 24 k-points, light settings): 60 s (bands at 18 k-points) and 2.8 min (bands at 12 k-points) on 16 vCPUs.", "BoltzTraP2, band interpolation and Boltzmann transport (10 atoms, 4 bands, 518 irreducible k-points): 40 s on 4 vCPUs (AMD EPYC).", "BoltzTraP2, band interpolation and search for valleys (10 atoms, 4 bands, 518 irreducible k-points): 34 s on 4 vCPUs (AMD EPYC).", "Together these used 2.4 vCPU-hours."]}}